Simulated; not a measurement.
{"formula": "MnTa6C3S6", "space_group": "C2/m", "property": "band gap", "method": {"name": "HSE06, without phonons or spin–orbit coupling", "program": "dft", "known_error": "In our tests HSE06 left no gap in two magnets that are measured to have one of about 1 eV or more."}, "notes": ["The calculation keeps the crystal's symmetry, so it could miss a gap that needs orbitals or charges to order, or atoms to pair.", "The remaining notes are on the crystal's structure and ground state.", "r²SCAN can give a metal moments that are too large, or that the real one lacks, and can choose the wrong order."], "values": {"band_gap_eV": 0.0}, "structure": {"cell": {"a": 5.746, "b": 9.956, "c": 9.005, "beta": 102.25}, "sites": [["Mn", "2a", 0, 0, 0], ["Ta", "4i", 0.1241, 0, 0.373], ["Ta", "8j", 0.1237, 0.3334, 0.3705], ["C", "2d", 0, 0.5, 0.5], ["C", "4h", 0, 0.1679, 0.5], ["S", "4i", 0.2738, 0, 0.8152], ["S", "8j", 0.2296, 0.1677, 0.1854]], "relaxed_in": "r²SCAN", "starting_structure": "a calculated one from the Materials Project"}, "ground_state": {"method": "r²SCAN", "program": "dft", "energy_above_hull_meV_per_atom": 0, "band_gap_eV": 0.0, "band_gap_with_spin_orbit_eV": 0.0, "magnetic_order": "antiferromagnetic"}, "run_times": {"this_property": ["HSE06 single point with band energies, 2 runs (32 atoms, 32 k-points, bands at 11 k-points, spin-polarised): 72 to 84 s each on 32 vCPUs (AMD EPYC).", "PBEsol+U single point, 2 runs (32 atoms, 9 k-points, spin-polarised): 13 s each on 4 vCPUs (AMD EPYC).", "PBEsol+U search for the lowest filling of the orbitals (32 atoms, 9 k-points, spin-polarised, light settings): 39 s on 4 vCPUs (AMD EPYC).", "Together these used 88 vCPU-minutes."]}}